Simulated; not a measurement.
{"series": "Loss of F from InFZ2 as a radical, in the gas", "what_changes": "the ligand Z, which stays", "about": "These values are gathered from the members' own records, and the series may have further members that aren't given here. A pair of members is compared in the methods that have both. The methods disagree on it if two put it in opposite orders, each by more than any stated margin, and it's otherwise too close to tell if one is within that margin. Signs are counted likewise. A percentage is null where the mean size is within the margin. Agreement between methods doesn't show that they're right.", "quantities": [{"quantity": "the reaction's enthalpy at 298 K, in kJ/mol", "methods_and_checks": ["Single points, in Gaussian bases, on PBE0-D3(BJ) structures, with shared vibrational and spin–orbit terms. CCSD(T) is in a triple-zeta basis, with MP2's correction to quadruple zeta. A member may never have been made. The check that follows covers only the members that are marked as within it. On 36 measured main-group bond enthalpies (nearly all to H, halogens or alkyls, and none of them to Ga or In), ωB97M-V is off by a mean of 10 kJ/mol (3.1%), and passes the marks that were set beforehand."], "members": [{"member": "InH2F (Z = H)", "ωB97M-V": 498.4, "PBE0-D3(BJ)": 483.0, "r²SCAN-D4": 493.8, "ωB97M(2)": 497.6, "CCSD(T)": 495.4}, {"member": "InMe2F (Z = Me)", "ωB97M-V": 508.9, "PBE0-D3(BJ)": 493.1, "r²SCAN-D4": 503.5, "ωB97M(2)": 507.9, "CCSD(T)": 505.7}, {"member": "InF3 (Z = F)", "ωB97M-V": 425.8, "PBE0-D3(BJ)": 409.1, "r²SCAN-D4": 417.9, "ωB97M(2)": 424.4, "CCSD(T)": 424.9}, {"member": "InFCl2 (Z = Cl)", "ωB97M-V": 439.1, "PBE0-D3(BJ)": 420.9, "r²SCAN-D4": 431.3, "ωB97M(2)": 439.1, "CCSD(T)": 435.6}, {"member": "InF(OH)2 (Z = OH, hydroxo)", "ωB97M-V": 448.4, "PBE0-D3(BJ)": 431.1, "r²SCAN-D4": 437.6, "ωB97M(2)": 447.5, "CCSD(T)": 447.1}], "agreement": {"margin": 4.0, "all methods": {"on_each_member's_sign": {"agree": 5, "disagree": 0}, "on_each_pair's_order": {"agree": 10, "disagree": 0}}, "PBE0-D3(BJ) against ωB97M-V": {"on_each_member's_sign": {"agree": 5, "disagree": 0}, "on_each_pair's_order": {"agree": 10, "disagree": 0}, "mean_difference": -16.7, "mean_absolute_difference_as_percent_of_the_mean_size": 3.6, "mean_absolute_difference_in_changes_between_members_as_percent_of_their_mean_size": 3.1}, "r²SCAN-D4 against ωB97M-V": {"on_each_member's_sign": {"agree": 5, "disagree": 0}, "on_each_pair's_order": {"agree": 10, "disagree": 0}, "mean_difference": -7.3, "mean_absolute_difference_as_percent_of_the_mean_size": 1.6, "mean_absolute_difference_in_changes_between_members_as_percent_of_their_mean_size": 6.6}, "ωB97M(2) against ωB97M-V": {"on_each_member's_sign": {"agree": 5, "disagree": 0}, "on_each_pair's_order": {"agree": 10, "disagree": 0}, "mean_difference": -0.82, "mean_absolute_difference_as_percent_of_the_mean_size": 0.2, "mean_absolute_difference_in_changes_between_members_as_percent_of_their_mean_size": 1.3}, "CCSD(T) against ωB97M-V": {"on_each_member's_sign": {"agree": 5, "disagree": 0}, "on_each_pair's_order": {"agree": 10, "disagree": 0}, "mean_difference": -2.38, "mean_absolute_difference_as_percent_of_the_mean_size": 0.5, "mean_absolute_difference_in_changes_between_members_as_percent_of_their_mean_size": 3.1}}}, {"quantity": "the length of the bond that breaks, in Å", "methods_and_checks": ["Relaxed in PBE0-D3(BJ), in the DFT code. On 33 measured gas-phase bond lengths, PBE0-D3(BJ) is off by a mean of 0.009 Å (0.5%), and passes the marks that were set beforehand."], "members": [{"member": "InH2F (Z = H)", "PBE0-D3(BJ)": 1.962}, {"member": "InMe2F (Z = Me)", "PBE0-D3(BJ)": 1.982}, {"member": "InF3 (Z = F)", "PBE0-D3(BJ)": 1.919}, {"member": "InFCl2 (Z = Cl)", "PBE0-D3(BJ)": 1.927}, {"member": "InF(OH)2 (Z = OH, hydroxo)", "PBE0-D3(BJ)": 1.953}]}]}